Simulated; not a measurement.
{"film": "borophosphosilicate glass with three B and two P to 14 Si", "guest": "Bi", "method": "Plane-wave PAW DFT in our DFT code, at Γ, in fixed periodic cells with one added atom of the guest. Many starts were proposed by a learned potential, and r²SCAN found every structure here, with a cutoff of 330 eV, coarse grids and a held total spin. Energies are single points at those structures, with a free spin and the program's search for lower electronic states, in r²SCAN, r²SCAN+rVV10 and PBEsol at 570 eV, and in HSE06 and DD-PBE0 at 510 eV. (The cutoffs are smooth, and the program's warnings quote their upper ends, 10% higher.) Another method may prefer another site, spin or path than r²SCAN's. DD-PBE0 is PBE0 with 1/ε∞ of exact exchange, here 0.46. A full shell with a wide gap was tested for a magnetic state only in r²SCAN. There is no spin–orbit coupling, and no thermal or zero-point term. A cell's highest filled and lowest empty Kohn–Sham levels are given where they lie at the guest, shifted for its images, which can put them outside the gap.", "cells": "The film is modelled by 5 periodic cells, with no surface, which were chosen from 12 for a low energy and a wide gap. Each was built from chosen groups, with no dangling bond, by Wooten, Winer and Weaire's bond switching on our own rough springs, at a chosen 2.18 g/cm³, so its chemistry is assumed, and a deposited film has more defects. The learned potential PET-MAD-S 1.6 then relaxed each, with or without a brief anneal, and kept whichever of 40 or more local disturbances lowered it, and r²SCAN+rVV10 relaxed it to zero stress. This record uses 2 of them.", "check_against_measurements": "We found no measured energy of solution or charge level to check these against. Ten ions' bonds in silica, two silicate glasses and As₂Se₃ were a mean of 3.7% from those in X-ray absorption, and mostly too long, which missed our mark of 3%. The measured ions have compensating charges nearby, which these lack, and six are in a glass of another composition.", "known_errors": "Cells scatter by a median 0.14 eV, and in 10 trials another seed's first search moved the stablest energy by a mean of 0.15 eV (each about 6% of a typical one), and at worst by 0.65 eV. In cells four times as large, 9 energies at charge +1 moved by a mean of 0.02 eV (about 1%), 16 at +2 by 0.10 eV (2%), and 10 at higher charges by 0.25 eV (5%), and at worst by 0.53 eV. About a tenth of charged sites have a potential that is centred away from the guest, and can be further off. VASP's r²SCAN, at the same structures, differed from 21 energies of solution by a mean of 0.04 eV (1.5%). A search twice as hard found a site over 0.1 eV lower for 16 of 81 charges, and ended that much higher for 3. Real films have rarer and deeper sites, and other defects, than a few small cells do, and their density may differ.", "film_alone": {"atoms_in_a_cell": {"Si": 28, "B": 6, "P": 4, "O": 75}, "density_g_per_cm3": 2.26, "r²SCAN_permittivity_at_Γ_as_a_median_of_three_cells": {"static": 3.95, "optical": 2.19}, "gap_at_Γ_eV": {"r²SCAN": 5.89, "r²SCAN+rVV10": 5.76, "PBEsol": 5.25, "HSE06": 7.01, "DD-PBE0": 9.91}}, "definitions": "An energy of solution is that of moving one atom from its own crystal (rhombohedral Bi, relaxed in each semilocal method on a dense mesh), or from the vacuum, to the lowest site found in a cell. Any electrons go to or from the middle of that method's gap. A real contact sets another Fermi level, and each eV higher adds the charge × 1 eV, so a negative energy needn't mean that the metal dissolves. A charge is the whole cell's, and needn't be the guest's oxidation state. Its images are corrected by Kumagai and Oba's scheme. Charges from −1 to +3 were tried. A learned potential relaxed over 100 starts in a cell, in its voids and its bonds, and at each charge r²SCAN relaxed the lowest few and some others. The guest replaces no atom, so a slow reaction with the film could end lower. A charge has values only if r²SCAN leaves no loose electron, hole or spin in the film in at least half of the cells, though the film's own bonds may take up or give a pair of electrons. A level under 0 or over the gap lies in a band. Two of the film's atoms count as bonded up to 0.33 Å over their covalent radii's sum, unless both are Si, Ge, B or P and they share two or more N, O or C neighbours. A bond is listed as broken or made only if their distance also changes by over 0.5 Å, and a metal's contacts with metals, Si or Ge aren't listed.", "stablest_charge_at_mid-gap": {"r²SCAN": "+1", "r²SCAN+rVV10": "+1", "PBEsol": "+1", "HSE06": "+1", "DD-PBE0": "+1"}, "its_mean_energy_of_solution_eV": {"from_its_crystal": {"r²SCAN": 2.22, "r²SCAN+rVV10": 2.0, "PBEsol": 2.38}, "from_the_free_atom": {"r²SCAN": -0.06, "r²SCAN+rVV10": -0.55, "PBEsol": -0.52, "HSE06": -0.1, "DD-PBE0": -0.23}}, "references'_moments_μB": {"the_free_atom": 3.0}, "mean_charge_levels_over_the_valence_edge_eV": {"r²SCAN": {"+3/+2": 0.26, "+2/+1": 2.0, "+1/0": 3.12, "0/−1": 3.98}, "r²SCAN+rVV10": {"+3/+2": 0.29, "+2/+1": 1.99, "+1/0": 3.09, "0/−1": 3.95}, "PBEsol": {"+3/+2": 0.29, "+2/+1": 1.78, "+1/0": 2.84, "0/−1": 3.36}, "HSE06": {"+3/+2": 1.0, "+2/+1": 2.88, "+1/0": 4.09, "0/−1": 4.89}, "DD-PBE0": {"+3/+2": 2.51, "+2/+1": 4.74, "+1/0": 5.97, "0/−1": 6.79}}, "methods_agree_on": {"the_stablest_charge": true, "the_sign_from_its_crystal": true, "the_sign_from_the_free_atom": true}, "by_charge": {"−1": {"mean_from_its_crystal_eV": {"r²SCAN": 3.43, "r²SCAN+rVV10": 3.27, "PBEsol": 3.33}, "mean_from_the_free_atom_eV": {"r²SCAN": 1.15, "r²SCAN+rVV10": 0.73, "PBEsol": 0.42, "HSE06": 1.87, "DD-PBE0": 2.62}, "r²SCAN_lowest_sites": {"cell 1": {"from_its_crystal_eV": 3.14, "charge_correction_in_that_eV": 0.31, "film's_bonds_changed": {"broken": {"P–O": 2}, "made": {"B–O": 1}}, "neighbours_Å": "O 2.12, O 2.15, P 2.65, O 2.71", "guest's_Bader_charge_e": 1.46, "cell's_moment_μB": 0, "highest_filled_level": {"over_the_film's_valence_edge_eV": 3.48, "share_on_the_guest": 0.24}, "lowest_empty_level": {"over_the_film's_valence_edge_eV": 6.56, "share_on_the_guest": 0.27}, "atoms_within_3.6_Å_of_the_guest_xyz": "O 1.97 0.02 0.78; O -0.74 0.95 1.78; P -0.36 -2.54 0.68; O 0.77 -2.56 -0.48; O -2.59 0.86 0.36; B -1.94 1.42 1.48; O 2.21 -0.21 -2.35; Si 2.85 1.33 0.90; O 0.50 -2.65 2.09; O 0.58 1.31 -3.09; O -1.01 -0.79 -3.25; O 2.61 2.34 -0.38"}, "cell 2": {"from_its_crystal_eV": 3.72, "charge_correction_in_that_eV": 0.33, "film's_bonds_changed": {"broken": {"P–O": 2}, "made": {"B–O": 1}}, "neighbours_Å": "O 2.08, O 2.14, P 2.68", "guest's_Bader_charge_e": 1.42, "cell's_moment_μB": 0, "highest_filled_level": {"over_the_film's_valence_edge_eV": 3.39, "share_on_the_guest": 0.27}, "lowest_empty_level": {"over_the_film's_valence_edge_eV": 6.38, "share_on_the_guest": 0.39}, "atoms_within_3.6_Å_of_the_guest_xyz": "O -0.04 -2.05 0.39; O -1.88 0.51 0.89; P -1.56 0.44 -2.13; O 2.56 0.81 -0.98; O -2.65 -0.68 -1.53; O -0.53 2.57 1.75; O 2.94 -0.87 0.96; Si -1.95 1.76 1.88; Si 3.17 0.65 0.52; O 2.39 1.60 1.58; Si -0.86 -3.39 0.20"}}}, "0": {"mean_from_its_crystal_eV": {"r²SCAN": 2.4, "r²SCAN+rVV10": 2.21, "PBEsol": 2.59}, "mean_from_the_free_atom_eV": {"r²SCAN": 0.11, "r²SCAN+rVV10": -0.34, "PBEsol": -0.31, "HSE06": 0.48, "DD-PBE0": 0.79}, "r²SCAN_lowest_sites": {"cell 1": {"from_its_crystal_eV": 2.38, "film's_bonds_changed": {"broken": {"P–O": 1}}, "neighbours_Å": "O 2.08, O 2.11", "guest's_Bader_charge_e": 1.37, "cell's_moment_μB": 1.0, "guest's_Hirshfeld_moment_μB": 0.78, "highest_filled_level": {"over_the_film's_valence_edge_eV": 2.4, "share_on_the_guest": 0.68}, "lowest_empty_level": {"over_the_film's_valence_edge_eV": 4.21, "share_on_the_guest": 0.67}, "atoms_within_3.6_Å_of_the_guest_xyz": "O 1.60 -0.51 1.22; O 1.20 1.21 -1.25; P 1.57 2.75 -1.20; O 0.81 3.29 0.20; O -2.32 -1.61 -1.93; Si 2.29 0.04 2.54; O -0.94 -0.33 3.30; O -0.38 -0.66 -3.39"}, "cell 2": {"from_its_crystal_eV": 2.41, "film's_bonds_changed": {"broken": {"P–O": 1}}, "neighbours_Å": "O 2.10, P 2.61, O 2.72", "guest's_Bader_charge_e": 1.09, "cell's_moment_μB": 1.0, "guest's_Hirshfeld_moment_μB": 0.75, "highest_filled_level": {"over_the_film's_valence_edge_eV": 2.76, "share_on_the_guest": 0.64}, "lowest_empty_level": {"over_the_film's_valence_edge_eV": 4.36, "share_on_the_guest": 0.61}, "atoms_within_3.6_Å_of_the_guest_xyz": "O 1.61 -0.17 -1.34; P -0.31 2.20 -1.37; O -0.77 -1.96 -1.72; O -1.06 -0.19 3.05; O 1.19 2.65 -1.74; O -1.09 3.24 -0.68; Si 2.22 -0.76 -2.65; O -0.84 1.90 -2.87; O -2.76 -1.86 1.29"}}}, "+1": {"mean_from_its_crystal_eV": {"r²SCAN": 2.22, "r²SCAN+rVV10": 2.0, "PBEsol": 2.38}, "mean_from_the_free_atom_eV": {"r²SCAN": -0.06, "r²SCAN+rVV10": -0.55, "PBEsol": -0.52, "HSE06": -0.1, "DD-PBE0": -0.23}, "r²SCAN_lowest_sites": {"cell 1": {"from_its_crystal_eV": 2.2, "charge_correction_in_that_eV": 0.4, "film's_bonds_changed": "none", "neighbours_Å": "O 2.29, O 2.71", "guest's_Bader_charge_e": 0.88, "cell's_moment_μB": 2.0, "guest's_Hirshfeld_moment_μB": 1.6, "highest_filled_level": {"over_the_film's_valence_edge_eV": 1.92, "share_on_the_guest": 0.7}, "lowest_empty_level": {"over_the_film's_valence_edge_eV": 3.81, "share_on_the_guest": 0.69}, "atoms_within_3.6_Å_of_the_guest_xyz": "O 1.06 -1.95 -0.55; O -0.94 2.47 0.59; O 1.44 2.22 1.39; O -1.19 -1.67 -2.44; O -2.14 -2.38 -0.08; O 0.27 1.12 -3.08; Si 0.43 3.33 0.83; O 2.81 0.21 2.06"}, "cell 2": {"from_its_crystal_eV": 2.24, "charge_correction_in_that_eV": 0.45, "film's_bonds_changed": {"broken": {"P–O": 1}}, "neighbours_Å": "O 2.05, O 2.06, O 2.19", "guest's_Bader_charge_e": 2.02, "cell's_moment_μB": 0, "highest_filled_level": {"over_the_film's_valence_edge_eV": 0.43, "share_on_the_guest": 0.04}, "lowest_empty_level": {"over_the_film's_valence_edge_eV": 3.63, "share_on_the_guest": 0.54}, "atoms_within_3.6_Å_of_the_guest_xyz": "O 1.60 0.46 -1.20; O -0.85 1.83 -0.44; O -0.82 -1.15 -1.68; O -2.68 -1.12 1.18; O -1.00 0.51 3.03; O 0.56 -1.58 2.85; P -0.08 -1.98 -2.71; Si 2.22 -0.08 -2.56; P -0.56 3.14 -1.35; O 1.34 -1.46 -2.95"}}}, "+2": {"mean_from_its_crystal_eV": {"r²SCAN": 3.17, "r²SCAN+rVV10": 2.89, "PBEsol": 3.23}, "mean_from_the_free_atom_eV": {"r²SCAN": 0.89, "r²SCAN+rVV10": 0.34, "PBEsol": 0.33, "HSE06": 0.52, "DD-PBE0": -0.02}, "r²SCAN_lowest_sites": {"cell 1": {"from_its_crystal_eV": 3.09, "charge_correction_in_that_eV": 1.59, "film's_bonds_changed": "none", "neighbours_Å": "O 2.23, O 2.32, O 2.64", "guest's_Bader_charge_e": 1.56, "cell's_moment_μB": 1.0, "guest's_Hirshfeld_moment_μB": 0.78, "highest_filled_level": {"over_the_film's_valence_edge_eV": 0.25, "share_on_the_guest": 0.68}, "lowest_empty_level": {"over_the_film's_valence_edge_eV": 2.06, "share_on_the_guest": 0.67}, "atoms_within_3.6_Å_of_the_guest_xyz": "O 0.70 -2.03 0.59; O -0.35 1.09 -2.02; O -1.43 -1.72 -1.41; O 0.74 1.67 2.09; O -1.60 2.37 1.52; O 3.24 0.74 -0.57; Si -0.14 3.00 1.75; O 0.75 -2.09 -2.74; O -2.52 -2.32 0.93; P 0.55 -3.52 0.49"}, "cell 2": {"from_its_crystal_eV": 3.24, "charge_correction_in_that_eV": 1.62, "film's_bonds_changed": "none", "neighbours_Å": "O 2.22, O 2.23", "guest's_Bader_charge_e": 1.51, "cell's_moment_μB": 1.0, "guest's_Hirshfeld_moment_μB": 0.75, "highest_filled_level": {"over_the_film's_valence_edge_eV": 0.11, "share_on_the_guest": 0.66}, "lowest_empty_level": {"over_the_film's_valence_edge_eV": 1.89, "share_on_the_guest": 0.65}, "atoms_within_3.6_Å_of_the_guest_xyz": "O 0.10 2.05 -0.86; O -0.45 -0.98 -1.95; O -2.22 -1.39 0.87; O -0.54 0.39 2.84; O 1.69 0.93 -2.30; O 1.06 -1.56 2.39; P 0.85 2.23 -2.15; Si -3.33 -0.16 0.89; P 0.21 -1.91 -2.94; O -2.82 1.04 1.83; O -3.51 0.35 -0.62"}}}, "+3": {"mean_from_its_crystal_eV": {"r²SCAN": 5.86, "r²SCAN+rVV10": 5.48, "PBEsol": 5.57}, "mean_from_the_free_atom_eV": {"r²SCAN": 3.58, "r²SCAN+rVV10": 2.94, "PBEsol": 2.67, "HSE06": 3.02, "DD-PBE0": 2.43}, "r²SCAN_lowest_sites": {"cell 1": {"from_its_crystal_eV": 5.94, "charge_correction_in_that_eV": 3.49, "film's_bonds_changed": "none", "neighbours_Å": "O 2.17, O 2.24, O 2.47, O 2.50, O 2.59", "guest's_Bader_charge_e": 2.19, "cell's_moment_μB": 0, "lowest_empty_level": {"over_the_film's_valence_edge_eV": 0.61, "share_on_the_guest": 0.58}, "atoms_within_3.6_Å_of_the_guest_xyz": "O -0.11 -1.78 1.25; O -1.03 1.36 -1.46; O -0.11 -1.55 -1.91; O 2.01 -1.19 -0.88; O 2.36 1.06 0.17; O -2.29 -1.43 -0.75; Si 3.23 -0.31 -0.19; O -0.01 1.93 2.65; Si 1.47 -1.86 -2.29; Si -1.73 -1.69 -2.28; P -0.27 -3.28 1.15; O 1.27 3.24 -0.76"}, "cell 2": {"from_its_crystal_eV": 5.78, "charge_correction_in_that_eV": 3.31, "film's_bonds_changed": {"broken": {"Si–O": 1}, "made": {"Si–O": 1}}, "neighbours_Å": "O 2.02, O 2.17, O 2.42, O 2.70", "guest's_Bader_charge_e": 2.1, "cell's_moment_μB": 0, "lowest_empty_level": {"over_the_film's_valence_edge_eV": 1.36, "share_on_the_guest": 0.53}, "atoms_within_3.6_Å_of_the_guest_xyz": "O 0.08 -1.28 1.57; O 2.16 0.19 0.13; O -0.33 1.67 1.71; O 0.55 2.61 -0.41; O 0.49 -2.78 -0.52; O -2.33 0.77 -1.52; Si -0.43 3.07 0.81; P 3.17 -0.64 -0.64; O -3.18 -0.81 0.38; Si 0.84 -1.36 2.99; O 0.73 0.04 -3.35; O 1.06 0.20 3.41"}}}}, "run_times": ["the guest's starting places, by geometry alone, 2 runs: 9 to 11 s each on 4 vCPUs (AMD EPYC 9755).", "relaxations with a learned potential, and not DFT, 20 runs (114 atoms): 3 to 28 s each on one shared H100.", "relaxations at each charge, in r²SCAN at the searches' cutoff, in our DFT code, 2 runs (114 atoms): 254 to 275 s each on one H100.", "single points in r²SCAN, then r²SCAN+rVV10, then PBEsol, with the search for lower states, in our DFT code, 12 runs (113 to 114 atoms): 68 to 520 s each on 8 vCPUs (AMD EPYC, AMD EPYC 9755, Intel Xeon).", "single points in HSE06, then DD-PBE0, with the search for lower states, in our DFT code, 2 runs (113 atoms): 15 to 17 s each on one H200.", "relaxations of the film with the guest taken out, in r²SCAN at the searches' cutoff, in our DFT code, 2 runs (113 atoms): 1,264 to 1,410 s each on 4 vCPUs (AMD EPYC 9755).", "single points in HSE06, then DD-PBE0, with the search for lower states, in our DFT code, 10 runs (114 atoms): 16 to 49 s each on one H100.", "single points in r²SCAN, with the search for lower states, in our DFT code (113 atoms): 64 s on 8 vCPUs (AMD EPYC 9755).", "the free atom in r²SCAN, in our DFT code (1 atoms): 50 s on 8 vCPUs (AMD EPYC).", "the free atom in r²SCAN+rVV10, in our DFT code (1 atoms): 84 s on 8 vCPUs (AMD EPYC).", "the free atom in PBEsol, in our DFT code (1 atoms): 26 s on 8 vCPUs (AMD EPYC).", "the free atom in HSE06, in our DFT code (1 atoms): 40 s on 8 vCPUs (AMD EPYC).", "the free atom in DD-PBE0, in our DFT code (1 atoms): 44 s on 8 vCPUs (AMD EPYC 9755).", "the guest's own crystal, relaxed in r²SCAN, in our DFT code (2 atoms): 26 s on 8 vCPUs (AMD EPYC).", "the guest's own crystal, relaxed in r²SCAN+rVV10, in our DFT code (2 atoms): 35 s on 8 vCPUs (AMD EPYC).", "the guest's own crystal, relaxed in PBEsol, in our DFT code (2 atoms): 16 s on 8 vCPUs (AMD EPYC)."]}